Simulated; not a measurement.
{"formula": "CaAg11Zn", "space_group": "C2/m", "property": "optical response and colour of a metal", "method": {"name": "r²SCAN", "program": "dft", "known_error": "In our tests on 21 metals, its reflectance near 633 nm missed the measured one by 4 percentage points in the median, but by 19 to 28 in copper, TiN and AuAl₂, and in an earlier test by 38 in VN."}, "notes": ["The spectrum is that of independent particles, without local fields or spin–orbit coupling. The free electrons' damping isn't calculated, but taken as 0.1 eV. The transitions between bands are smeared by 0.1 eV, and their lifetimes, which would smooth peaks and dips, are left out.", "A reflectance is a flat surface's at normal incidence, and the colour is that of its mirror reflection in daylight. They and ε are means over polarisations. The film is free-standing and has that mean ε, and the sunlight is AM1.5G. The sphere is far smaller than the wavelength, and a value for a range is a mean over photon energy.", "r²SCAN puts the filled d bands of Ag too high, so any transitions from them begin too low, in a true metal by some tenths of an eV.", "The lowest plasmon is taken as the first energy at which ε₁ rises through zero with an ε₂ under 2, or under 5 if that zero is sharp. The strongest peak of energy loss can lie far higher."], "structure": {"cell": {"a": 5.402, "b": 13.406, "c": 7.116, "beta": 110.1}, "sites": [["Ca", "2a", 0, 0, 0], ["Ag", "2c", 0, 0, 0.5], ["Ag", "4e", 0.25, 0.25, 0], ["Ag", "8j", 0.0968, 0.3932, 0.2212], ["Ag", "8j", 0.1655, 0.1757, 0.3533], ["Zn", "2d", 0, 0.5, 0.5]], "relaxed_in": "r²SCAN", "starting_structure": "a calculated one from the Alexandria database"}, "values": {"unscreened_plasma_energy_of_free_electrons_eV": 6.29, "least_unscreened_plasma_energy_over_polarisations_eV": 5.6, "polarisation_of_plasmon_and_onset": "in the direction in which the crystal conducts best", "lowest_plasmon_eV": 7.52, "interband_onset_eV": null, "reflectance_percent": {"450 nm": 81, "550 nm": 86, "633 nm": 87, "650 nm": 88}, "permittivity_at_633_nm": {"ε1": -18, "ε2": 5.8}, "interband_ε2": {"0.5 eV": 95, "0.75 eV": 56, "1 eV": 35, "1.25 eV": 19, "1.5 eV": 11, "2 eV": 5.0, "3 eV": 1.8, "5 eV": 4.2}, "plasmonic_quality_−ε1/ε2_at_633_nm": 3.1, "colour_CIELAB": {"L*": 94, "a*": 0, "b*": 4, "C*": 4}, "sunlight_absorbed_by_an_opaque_piece_percent": 15, "daylight_through_a_10_nm_film_percent": 45, "width_of_hyperbolic_range_eV": 0.0, "absorption_of_a_small_sphere_in_water_um2_per_um3": {"400 to 700 nm": 34, "700 to 1350 nm": 1.6}, "mean_interband_ε2_from_800_to_2500_nm": 38}, "ground_state": {"method": "r²SCAN", "program": "dft", "energy_above_hull_meV_per_atom": 19, "magnetic_order": "none"}, "notes_on_the_results": {"notes": ["The free electrons' plasma energy is 6.29 eV (6.7 along b, 6.5 at 10° from c and 5.6 nearly perpendicular to the bc plane). The plasmon is given for light polarised in the direction in which the crystal conducts best. That polarisation's ε₁ first rises through zero at 3.71 eV, but with an ε₂ of 2.9 that is too damped to count as a plasmon. With such a loss a zero counts only if its width is under a fifth of its energy, and this one's width is 2.04 eV. The lowest zero that is sharp, or has little loss, is the plasmon at 7.52 eV.", "Up to 8 eV, the mean ε₂ of the transitions between bands has a local peak of 4.7 at 4.3 eV. For light polarised in the direction in which the crystal conducts best, the ε₂ of the transitions between bands is already over 1 at 0.3 eV, the lowest energy that is looked at, so no onset is given. A clear window, in which it stays under 1 just above the plasmon, is looked for only where the plasmon lies under 5 eV.", "At 633 nm, depending on the polarisation, the reflectance runs from 86 to 89%, a contrast of 2 points by the unrounded values.", "Between 0.5 and 5 eV, a small sphere of it in water absorbs with its most prominent peak at 3.16 eV, where its cross-section for each volume is 192 μm² per μm³ and ε is −3.4 + 1.5i. The sphere's plasmon needs ε₁ near −3.5 and a small ε₂.", "From 3.68 eV to 4.33 eV, ε₁ is negative for one polarisation and positive for another, and that is the widest of several such stretches. But to count as hyperbolic it has to be larger in size than ε₂ in both, and no such range is 0.05 eV wide. Within that stretch it comes nearest at 4.12 eV, where ε is −0.65 + 4.8i at 5° from a and 0.51 + 4.2i along b."]}, "run_times": {"this_property": ["r²SCAN single point with independent-particle optics (13 atoms, 240 k-points, 194 bands, k·p interpolation between the k-points): 72 s on 16 vCPUs (AMD EPYC)."]}}